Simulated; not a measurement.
{"material": "amorphous Al₃₂Hf₃₁Si₂₆Sc₁₁ oxide", "nominal_atomic_percent": {"Al": 11.49, "Hf": 11.13, "O": 64.09, "Sc": 3.95, "Si": 9.34}, "how_its_cells_were_made": "The learned potential PET-MAD-S 1.6 cooled 6 melts of about 101 atoms (starting temperature 4000 to 4400 K) at 89 to 98 K/ps, with its pressure corrected to DFT's, to 45% of their starting temperature, and then to 300 K in a few ps. VASP, in r²SCAN+rVV10 without spin, then relaxed each glass's atoms and volume at 0 K. Springs kept the hot anions from pairing. So fast a quench leaves more disorder than a real glass has, and the composition may really crystallise or unmix.", "cell": "Number 2 of 6. One cell's values scatter about the glass's.", "atoms_in_the_cell": {"Al": 12, "Hf": 11, "O": 66, "Sc": 4, "Si": 10}, "structure": {"method": "A learned potential's quench, last relaxed in r²SCAN+rVV10 by our DFT code.", "cubic_cell_side_angstrom": 10.806, "positions_angstrom": {"Al": [[3.08, 7.52, 5.07], [3.92, 7.78, 9.68], [1.39, 9.8, 6.04], [1.17, 3.16, 2.68], [7.18, 2.48, 2.66], [7.33, 9.46, 8.76], [5.08, 0.55, 2.5], [5.74, 2.87, 0.09], [6.47, 2.92, 5.87], [3.33, 9.92, 1.01], [5.07, 6.3, 7.31], [7.29, 4.88, 7.85]], "Hf": [[4.23, 0.02, 5.91], [2.26, 10.53, 8.68], [2.96, 5.1, 0.37], [0.19, 6.78, 10.75], [4.03, 3.63, 7.99], [0.03, 6.02, 4.69], [0.8, 3.19, 9.66], [9.07, 8.1, 2.51], [10.16, 8.73, 7.86], [8.23, 7.29, 5.73], [9.95, 3.64, 6.84]], "O": [[10.12, 7.86, 5.98], [9.84, 0.53, 0.39], [3.01, 7.28, 3.37], [8.54, 0.15, 5.16], [5.02, 9.6, 1.56], [7.34, 2.77, 10.21], [6.88, 6.27, 6.85], [0.81, 4.27, 5.58], [3.14, 4.64, 4.5], [4.36, 10.73, 8.12], [8.95, 6.53, 3.84], [8.85, 2.04, 2.37], [4.09, 0.69, 4.07], [6.75, 2.52, 4.29], [4.58, 6.68, 5.52], [0.55, 9.74, 9.56], [9.75, 2.53, 8.65], [0.52, 1.48, 2.28], [6.04, 10.08, 5.63], [4.97, 4.44, 0.49], [9.45, 10.17, 2.65], [1.66, 6.76, 5.73], [2.55, 6.68, 9.62], [2.05, 9.4, 2.13], [4.84, 7.24, 0.4], [2.88, 2.87, 6.55], [8.96, 9.51, 9.46], [3.4, 0.7, 1.68], [8.08, 8.59, 7.38], [9.45, 6.32, 1.15], [3.42, 5.44, 7.42], [10.52, 10.5, 6.9], [5.64, 4.81, 8.43], [4.97, 2.12, 9.43], [5.31, 4.26, 5.85], [9.41, 5.45, 6.07], [4.79, 7.75, 8.21], [0.55, 10.63, 4.64], [1.94, 2.43, 4.1], [0.33, 7.64, 3.23], [1.72, 1.42, 9.42], [0.66, 4.36, 8.07], [8.55, 4.79, 9.04], [7.09, 7.73, 1.65], [2.33, 0.33, 6.74], [10.19, 2.06, 5.71], [3.25, 9.38, 10.18], [10.21, 8.64, 0.75], [10.65, 7.01, 8.81], [2.85, 3.84, 9.59], [9.83, 3.37, 0.14], [5.84, 1.92, 1.59], [0.08, 4.49, 3.1], [2.37, 3.73, 1.6], [7.4, 4.18, 1.97], [7.78, 3.48, 6.88], [1.51, 8.75, 7.5], [5.41, 1.86, 6.92], [6.67, 0.07, 3.18], [2.98, 9.26, 5.26], [7.77, 8.67, 4.23], [0.87, 4.95, 10.73], [1.84, 6.93, 1.18], [6.95, 0.33, 8.51], [6.43, 9.02, 10.18], [5.39, 5.48, 3.35]], "Sc": [[6.15, 5.67, 1.64], [2.12, 0.5, 3.3], [1.63, 6.28, 7.79], [9.36, 4.45, 1.81]], "Si": [[1.79, 7.83, 2.52], [10.09, 9.9, 10.54], [10.07, 0.47, 5.53], [5.93, 8.47, 0.77], [7.24, 10.21, 4.52], [2.22, 3.53, 5.27], [8.74, 3.3, 9.73], [4.64, 5.21, 4.72], [9.82, 0.81, 2.01], [5.54, 1.01, 8.37]]}}, "density": {"method": "The volume that VASP's r²SCAN+rVV10 gave after the learned potential's quench.", "known_error": "It was 4% from the measured density (root mean square) in 45 oxide glasses and dense films.", "g_per_cm3": 5.01}, "thermal_conductivity": {"method": "Calculated by the harmonic theory of Allen and Feldman, in r²SCAN+rVV10 without spin, by our plane-wave PAW DFT code. That relaxed the cell's atoms again at its volume, to 0.003 eV/Å, and found its force constants by perturbation theory, at 500 eV and Γ. They were interpolated to 4×4×4 wavevectors, with the long-ranged forces of the Born charges. A mode's diffusivity sums its couplings to the others by the heat flux, and we gave that sum's delta function a Gaussian's standard deviation of 1.3 meV, which is four spacings of the lower half of the modes. The modes have Bose–Einstein statistics, and the structure is frozen at every temperature. Anharmonicity, the long free paths of sound waves, any electrons' heat and a film's interfaces are left out.", "known_error": "It usually reads low, and it failed its check on films. For about 55 bulk oxide glasses at room temperature, it gave a median 0.8 of the measured value, and 0.65 to 1.1 for eight in ten. About a quarter of those were measured as diffusivities, which we multiplied by our own heat capacities. For 19 oxide and nitride films the median was 0.8 too, but that range was 0.5 to 1.6, and it predicted the changes between one laboratory's films no better than assuming none. In–Zn and In–Ga–Zn oxides read 0.45 to 0.75, and no oxide of Hf or Zr could be checked. Other temperatures are nearly unchecked, and the cold values can be much lower still, as Si₃N₄'s was at 100 K.", "cautions": ["Some of these results are doubtful; see the notes after them."], "at_300_k_w_per_m_k": 0.839, "along_x_y_and_z_at_300_k_w_per_m_k": [0.852, 0.8, 0.866], "by_temperature_w_per_m_k": {"100 K": 0.385, "150 K": 0.554, "200 K": 0.679, "250 K": 0.771, "300 K": 0.839, "400 K": 0.927, "500 K": 0.979, "600 K": 1.01}, "notes_on_the_results": {"cautions": ["In this cell, some interpolated modes away from Γ are imaginary, and are left out."]}}, "dielectric_response": {"method": "Perturbation theory in r²SCAN+rVV10 by our DFT code, on a shifted 2×2×2 mesh, with the ions' part from the harmonic modes at Γ. One soft mode can dominate that part in a cell.", "known_error": "These weren't themselves checked against measurements. In 356 oxide cells both constants were a median 2% above those of a method in VASP, whose static constant erred by about 25% against measured oxides. That one was 1.6 to 1.8 times too high for five of nine films with much La or Zr, and only 0.4 to 0.6 of the four highest measured constants, those of Nb₂O₅, SrTa₂O₆, LaLuO₃ and a bismuth borate.", "electronic_dielectric_constant": 3.22, "static_dielectric_constant": 11.0, "mean_born_charges_e": {"Al": 2.84, "Hf": 4.6, "O": -2.02, "Sc": 3.65, "Si": 3.41}}, "run_times": ["r²SCAN+rVV10 relaxation, perturbation theory with a field and Allen–Feldman sums in our DFT code (103 atoms): 619 s on 16 vCPUs (AMD EPYC)."]}